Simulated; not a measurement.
{"formula": "Sr3BN3", "space_group": "P4/mmm", "property": "point defect", "of": {"defect": "Li on Sr's site", "site": ["Sr", "2h", 0.5, 0.5, 0.2858]}, "method": {"name": "r²SCAN supercell at one k-point, searched from several starting structures in PBEsol, corrected for its size, and set against HSE06's band edges", "program": "VASP 6.6.1, with our DFT code for the band edges and the permittivity, and pydefect 0.10.1 for the correction", "known_error": "Twenty-four acceptors' levels were 0.26 eV from measured ones on average, and mostly too deep, and localised holes were up to 0.8 eV too deep; formation energies were 0.5 eV off for Schottky and Frenkel pairs, nearly all in halides, and a like calculation of neutral oxygen vacancies was 0.8 eV off."}, "notes": ["Charges from +1 to −1 were calculated, in a supercell of 56 atoms whose images lie 10.8 Å apart. There, at one mean-value k-point, away from Γ, VASP relaxed twelve defect structures with PBEsol, and then, with r²SCAN, the best at each charge that the defect held. A relaxation stops, often at its first step in the second functional, once it is predicted to gain under 4 meV more in the first or 8 meV in the second, and that gain is counted. One that runs out of steps may have up to 50 meV left. The size correction (after Kumagai and Oba) uses a static permittivity of 17 to 21 by axis. Of two sites it is on the one that is lowest at a charge of −1, by 0.61 eV in PBEsol. Its other charges were started only there, and on another site its levels may differ.", "N₂ is taken as no richer than at 1000 K and 1 bar, and all else is at 0 K.", "Only the nearest neighbours are listed, so longer bonds may be left out."], "caution": "Some of these results are doubtful; see the notes after them.", "structure": {"cell": {"a": 3.825, "c": 8.395}, "sites": [["Sr", "1a", 0, 0, 0], ["Sr", "2h", 0.5, 0.5, 0.2858], ["B", "1b", 0, 0, 0.5], ["N", "1c", 0.5, 0.5, 0], ["N", "2g", 0, 0, 0.3392]], "relaxed_in": "r²SCAN", "starting_structure": "a calculated one from the Open Quantum Materials Database"}, "values": {"host_band_gap_eV": 1.33, "stable_charges": [0, -1], "further_charges_may_be_stable": true, "transition_levels": [{"charges": "0/-1", "above_valence_band_eV": 0.18, "below_conduction_band_eV": 1.14}], "formation_energy_with_fermi_level_at_valence_band_top_eV": {"0": 1.52, "-1": 1.7}, "formation_energy_with_fermi_level_in_mid_gap_eV": 1.04, "growth_for_these_energies": {"favours_the_defect": "most", "chemical_potentials_from_elements_at_0_K_eV": {"Li": -0.28, "Sr": -0.52}, "in_equilibrium_with": ["N₂ gas at 1000 K and 1 bar", "solid Li₄SrN₂ from the Materials Project", "solid LiSr₄B₃N₆ from the Materials Project"]}, "unpaired_electrons": {"0": 1, "-1": 0}}, "ground_state": {"method": "r²SCAN", "program": "our DFT code", "energy_above_hull_meV_per_atom": 0, "magnetic_order": "none"}, "notes_on_the_results": {"notes": ["Aligned by the mean electrostatic potential, HSE06's valence-band top lies 0.42 eV below r²SCAN's, and its conduction-band bottom 0.02 eV above r²SCAN's, whose gap is 0.89 eV with the supercell's settings. Unless it is said below, a deep level stays put while those edges move, so its depth changes by that edge's shift.", "At the level (0/−1) the hole is localised on and around one N (one with 1 Li and 5 Sr neighbours), though it is at the point of spreading. Its energy is taken from the orbital that it empties, in the distorted cell with that orbital filled, since r²SCAN would spread it out, and moves with the valence-band top from r²SCAN to HSE06. In our tests holes that spread this far over their neighbours came out 0.2 to 0.3 eV too deep in a cell of the usual size. So this acceptor may really be shallow. It isn't known whether the defect can turn positive, since no starting structure put a second hole into the first one's distortion.", "At a charge of −1, it has 3 N at 2.05 to 2.58 Å, where Sr had 5 N at 2.40 to 2.74 Å (of which 2 N are now 3.28 to 3.42 Å away), and lies 0.6 Å off the site. At a charge of 0 the defect has the localised hole. 27% of its orbital is on one N, with 48% in all on five more N, up to 7.6 Å away. The first N's bond to Li, of 2.05 Å, lengthens by 0.01 Å, and its 5 bonds to Sr, of 2.39 to 2.67 Å, change by between −0.01 and +0.09 Å.", "The following capture's numbers are only for information, and aren't settled, since the carrier is loosely trapped, and in GaN such a one's emission came out 0.8 eV too low. At a charge of 0 the defect can capture an electron from the conduction-band bottom, which frees 1.14 eV. The atoms then move, by 1.8 amu^½ Å in mass-weighted distance, and give 0.47 eV to phonons, so the emission peaks at 0.67 eV. Of that relaxation, 0.24 eV is the correction for the cell's size, mostly for the ions' polarisation beyond it. The motion and its forces are only those within the cell. By the forces that set off that motion, the phonons' mean energy is 34 meV, and so the Huang–Rhys factor is 14. That makes the band 0.30 eV wide at half its height in the cold, and 0.39 eV at 300 K. The two states' parabolas cross 0.24 eV up, which is the classical barrier to capture without light. Any error in HSE06's gap passes into these energies.", "With the Fermi level at the valence-band top, the formation energy is 3.00 eV at a charge of +1. By these runs that charge is never stable, and in a larger cell the defect may not keep it.", "The remaining notes are on the crystal's structure and ground state.", "At its size, the gap in r²SCAN is typically 20 to 40% too narrow, by our tests, and can be under half the real one."]}, "run_times": {"this_property": ["Our DFT code, r²SCAN single point (7 atoms, 72 k-points): 6 s on 4 vCPUs (Intel Xeon).", "Our DFT code, HSE06 single point (7 atoms, 128 k-points): 18 s on 16 vCPUs (Intel Xeon).", "Our DFT code, r²SCAN single point with band energies (7 atoms, 144 k-points, bands at 4 k-points): 8 s on 4 vCPUs (Intel Xeon).", "Our DFT code, r²SCAN DFPT Γ-point phonons, permittivity and Born charges with their ground state (7 atoms, 192 k-points, 605-point k-mesh for the density and further k-points of its own for the field's response): 23 s on 16 vCPUs (AMD EPYC).", "pydefect, finite-size charge corrections, 14 runs: 2 to 4 s each on 4 vCPUs, summing to 31 s.", "Its runs, timed or not, include those on the perfect crystal, and any on an element, but not those behind its hull of competing phases."]}}